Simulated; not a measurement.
{"formula": "SbP2O6", "space_group": "Cmcm", "property": "surface energy and work function", "of": {"face": "(1 0 0)", "termination": "half a plane of Sb, with 2 O at 1.59 Å beneath it as cut"}, "method": {"name": "r²SCAN on a slab", "program": "dft", "known_error": "In our r²SCAN tests, work functions were 0.2 eV too low on average and up to 0.7 (37 faces of 16 crystals), and five elements' mean surface energies within 21% of measurement; compounds' are untested."}, "notes": ["The surface stress is rough: in our test on one face of a metal, it went from 0.8 to 1.9 N/m with the mesh and the thickness.", "The cut leaves half of one plane on each side, and a face that ends in a whole plane can have very different values.", "The cut breaks 8.9 Sb–O (2.23 to 2.37 Å) bonds per nm², for the two new faces together.", "The slab is bare and stoichiometric. A learned potential (PET-OMat) chose its cut and starting positions, from which r²SCAN relaxed it, with its middle held. A reconstruction may have been missed, and no other thickness was tried.", "The values leave out spin–orbit coupling."], "caution": "The crystal's structure or ground state is in some doubt; see the notes after the results.", "values": {"surface_energy_J_per_m2": 0.45, "work_function_eV": 4.0, "tensile_surface_stress_averaged_over_directions_N_per_m": 0.8, "outer_atoms_move_out_from_slab_middle_A": {"Sb": -0.45}}, "structure": {"cell": {"a": 11.105, "b": 8.945, "c": 5.031}, "sites": [["Sb", "4c", 0, 0.0867, 0.25], ["P", "8g", 0.1978, 0.413, 0.25], ["O", "8e", 0.3587, 0, 0], ["O", "8g", 0.1446, 0.2597, 0.25], ["O", "8g", 0.1689, 0.9242, 0.25]], "relaxed_in": "r²SCAN", "starting_structure": "a calculated one from the Alexandria database", "slab": {"atoms": 72, "thickness_A": 11.1, "surface_cell": {"a": 8.95, "b": 10.06, "gamma": 90.0}}}, "ground_state": {"method": "r²SCAN", "program": "dft", "energy_above_hull_meV_per_atom": 95, "magnetic_order": "none"}, "notes_on_the_results": {"notes": ["The remaining notes are on the crystal's structure and ground state.", "The ground state's bands, in r²SCAN, touch or overlap only slightly, and that functional can close a real gap."]}, "run_times": {"this_property": ["The learned potential PET-OMat, first guess at the structure, which DFT may not use (18 atoms): 8 s on 4 vCPUs (AMD EPYC).", "The learned potential PET-OMat, screening and relaxations of candidate slabs, 4 runs: from 2.5 min (at most 112 atoms, 1 face) to 12 min (at most 112 atoms, 12 faces) on 16 vCPUs (AMD EPYC), summing to 30 min.", "r²SCAN relaxation in a fixed cell, 4 runs (cell with vacuum): from 35 s (36 atoms, 48 k-points, 9 steps) to 2.7 min (54 atoms, 30 k-points, 8 steps) on 16 vCPUs, summing to 7.0 min.", "r²SCAN single point, 7 runs: from 31 s (18 atoms, 880 k-points) to 1.7 min (72 atoms, 42 k-points, cell with vacuum) on 16 vCPUs, summing to 7.3 min.", "r²SCAN single point with band energies, 2 runs (cell with vacuum): 69 s (36 atoms, 88 k-points, bands at 22 k-points) and 2.3 min (54 atoms, 56 k-points, bands at 20 k-points) on 16 vCPUs (Intel Xeon).", "Together these used 13 vCPU-hours.", "These runs were for 4 cuts of its faces together."]}}